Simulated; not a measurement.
{"formula": "InAsO4", "space_group": "Pnma", "property": "band gap under pressure", "method": {"name": "r²SCAN, from cells of slightly less and more volume with the shape and atoms relaxed, at 0 K", "program": "dft", "known_error": "In our tests of r²SCAN on nine mostly stiff crystals without moments, the gap's dE/d ln V was on average 1.0 eV from the measured one and its dE/dP 7 meV per GPa, though a soft crystal's error per GPa can be many times that."}, "notes": ["The remaining notes are on the crystal's structure and ground state.", "The gap in r²SCAN is typically 20 to 30% too narrow, by our tests."], "caution": "Some of these results are doubtful; see the notes after them.", "values": {"gap_slope_with_pressure_meV_per_GPa": 51.7, "gap_slope_with_log_volume_eV": -4.19, "least_direct_gap_slope_with_log_volume_eV": null, "hydrostatic_bulk_modulus_GPa": 81.1}, "structure": {"cell": {"a": 9.323, "b": 6.962, "c": 4.95}, "sites": [["In", "4a", 0, 0, 0], ["As", "4c", 0.1797, 0.25, 0.4796], ["O", "4c", 0.1193, 0.25, 0.8051], ["O", "4c", 0.3628, 0.25, 0.44], ["O", "8d", 0.1269, 0.0441, 0.3382]], "relaxed_in": "r²SCAN", "starting_structure": "a guess, made by putting other elements into another crystal's structure, and relaxing or resizing it with learned potentials"}, "ground_state": {"method": "r²SCAN", "program": "dft", "energy_above_hull_meV_per_atom": 7, "band_gap_eV": 2.86, "magnetic_order": "none"}, "notes_on_the_results": {"notes": ["With 2% less and more volume (steps of 0.02 in ln V), and the shape and atoms relaxed, the pressure changes by +1.66 and −1.59 GPa, which is a bulk modulus of 81.1 GPa. Each 1% of volume changes a by 0.09%, b by 0.35% and c by 0.56%.", "The r²SCAN gap changes by +82 meV when squeezed and by −86 meV when stretched, so dE/d ln V is −4.19 eV and dE/dP is 51.7 meV per GPa.", "The least direct gap changes by +87 meV when squeezed and by −112 meV when stretched. Those make no single slope. The squeezed side alone gives a dE/d ln V of −4.33 eV and the stretched side −5.60, and neither counts as a result.", "The remaining notes are on the crystal's structure and ground state.", "The crystal lies 7 meV per atom above another structure of this formula, one from our own calculations in space group Pbcn."]}, "run_times": {"this_property": ["r²SCAN relaxation in a fixed cell, 6 runs (24 atoms, 120 k-points): from 12 s (2 steps) to 22 s (4 steps) on 16 vCPUs (AMD EPYC), summing to 1.7 min.", "r²SCAN single point with band energies, 3 runs (24 atoms, 36 k-points): from 9 s to 11 s (both of those: bands at 47 k-points) on 16 vCPUs (AMD EPYC), summing to 30 s.", "Together these used 36 vCPU-minutes."]}}